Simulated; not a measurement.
{"formula": "Ca3La2Ge4", "space_group": "P2_1/c", "property": "Bader charges", "method": {"name": "r²SCAN, with Bader's analysis of the density", "program": "our DFT code", "known_error": "In our tests on over 100 crystals, our DFT code's and VASP's mean charges of an element differed by 0.01 e in the median, and by about 0.3 e at most, in perchlorates, where our DFT code's match a calculation with all the electrons."}, "notes": ["A Bader charge is not an oxidation state: in a salt it's usually smaller, and in an alloy it also counts how the atoms share the space.", "Our own script averages the atoms' charges, and gives any maximum of the density on a bond between two like atoms of a non-metal or metalloid to those atoms."], "caution": "The crystal's structure or ground state is in some doubt; see the notes after the results.", "structure": {"cell": {"a": 8.068, "b": 8.073, "c": 7.651, "beta": 105.7}, "sites": [["Ca", "2a", 0, 0, 0], ["Ca", "4e", 0.2564, 0.1778, 0.7484], ["La", "4e", 0.3001, 0.6876, 0.9137], ["Ge", "4e", 0.0096, 0.6144, 0.1198], ["Ge", "4e", 0.422, 0.0276, 0.1265]], "relaxed_in": "r²SCAN", "starting_structure": "a calculated one from the Alexandria database"}, "values": {"mean_charges_e": {"Ca": 1.33, "La": 1.43, "Ge": -1.71}, "mean_basin_volumes_Å3": {"Ca": 14.8, "La": 26.0, "Ge": 35.9}}, "ground_state": {"method": "r²SCAN", "program": "our DFT code", "energy_above_hull_meV_per_atom": 0, "magnetic_order": "none"}, "notes_on_the_results": {"notes": ["The remaining notes are on the crystal's structure and ground state.", "In r²SCAN, a gap as narrow as this crystal's is often half the real one, or less."]}, "run_times": {"this_property": ["Our DFT code, r²SCAN single point with Bader charges (18 atoms, 90 k-points): 27 s on 16 vCPUs (AMD EPYC)."]}}